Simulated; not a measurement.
{"formula": "MnSn2SbO8", "space_group": "Cmmm", "property": "band gap and magnetic moments under pressure", "method": {"name": "r²SCAN+U (U = 1.7 eV on Mn), from cells of slightly less and more volume with the shape and atoms relaxed, at 0 K", "program": "dft", "known_error": "In our tests of r²SCAN on nine mostly stiff crystals without moments, the gap's dE/d ln V was on average 1.0 eV from the measured one and its dE/dP 7 meV per GPa, though a soft crystal's error per GPa can be many times that, and those tests say nothing of a magnet's slopes."}, "notes": ["The slopes leave out spin–orbit coupling, which can change them.", "The remaining notes are on the crystal's structure and ground state.", "In our tests on oxides, the gap in r²SCAN with a U missed measured ones by 0.5 eV on average, and was about as often too wide as too narrow.", "r²SCAN+U can choose the wrong magnetic order, or give one to a crystal that really has none."], "caution": "Some of these results are doubtful; see the notes after them.", "structure": {"cell": {"a": 6.518, "b": 6.628, "c": 6.387}, "sites": [["Mn", "2a", 0, 0, 0], ["Sn", "4l", 0, 0.5, 0.2464], ["Sb", "2d", 0, 0, 0.5], ["O", "4g", 0.2959, 0, 0], ["O", "4h", 0.3023, 0, 0.5], ["O", "8n", 0, 0.1915, 0.2607]], "relaxed_in": "r²SCAN+U (U = 1.7 eV on Mn)", "starting_structure": "a calculated one from the Alexandria database"}, "values": {"gap_slope_with_pressure_meV_per_GPa": 20.8, "gap_slope_with_log_volume_eV": -4.37, "least_direct_gap_slope_with_log_volume_eV": -4.48, "log_moment_slope_with_log_volume": 0.22, "hydrostatic_bulk_modulus_GPa": 210}, "ground_state": {"method": "r²SCAN+U", "program": "dft", "energy_above_hull_meV_per_atom": 18, "band_gap_eV": 1.05, "band_gap_with_spin_orbit_eV": 1.05, "magnetic_order": "antiferromagnetic"}, "notes_on_the_results": {"notes": ["With 2% less and more volume (steps of 0.02 in ln V), and the shape and atoms relaxed, in the same magnetic order, the pressure changes by +4.41 and −4.00 GPa, which is a bulk modulus of 210 GPa. Each 1% of volume changes a by 0.37%, b by 0.39% and c by 0.24%.", "The r²SCAN+U gap changes by +86 meV when squeezed and by −89 meV when stretched, so dE/d ln V is −4.37 eV and dE/dP is 20.8 meV per GPa.", "The least direct gap changes by +88 meV when squeezed and by −91 meV when stretched, so its dE/d ln V is −4.48 eV and its dE/dP is 21.3 meV per GPa.", "The integral of the spin density's size, which is 0.35 μB per atom, changes by −0.42% when squeezed and by +0.47% when stretched, so d ln m/d ln V is 0.22.", "Its elastic constants didn't settle whether the structure is mechanically stable, and these results are for it with its symmetry kept."]}, "run_times": {"this_property": ["r²SCAN+U relaxation in a fixed cell, 7 runs (24 atoms, 128 k-points, spin-polarised): from 24 s (3 steps) to 41 s (5 steps) on 16 vCPUs (AMD EPYC), summing to 4.0 min.", "r²SCAN+U single point with band energies, 3 runs (24 atoms, 128 k-points, spin-polarised): from 20 s (bands at 39 k-points) to 25 s (bands at 52 k-points) on 16 vCPUs (AMD EPYC), summing to 66 s.", "Together these used 81 vCPU-minutes."]}}